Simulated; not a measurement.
{"formula": "Li2SnP2O7", "space_group": "P-1", "property": "electric field gradients and quadrupole couplings", "method": {"name": "r²SCAN", "program": "dft", "known_error": "In our tests on 74 crystals, 83 quadrupole couplings of various elements lay typically 10% from the measured ones, and within 25% four times in five, though small ones can be far off."}, "notes": ["The gradients are for atoms at rest. Vzz is the tensor's principal value of largest size. A coupling is the size of eQVzz/h, for the isotope's tabulated quadrupole moment Q (Stone, IAEA, INDC(NDS)-0833, 2021). A site's number counts its element's sites in the structure's order.", "Spin–orbit coupling is left out, which can move the gradients at and beside Sn. In our tests it moved some heavy elements' by next to nothing, and Bi's in Bi₂Se₃ by over half.", "The remaining notes are on the crystal's structure and ground state.", "The gap in r²SCAN is typically 20 to 30% too narrow, by our tests."], "values": {"sites": {"Li1": {"Vzz_1e21_V_per_m2": -0.123, "asymmetry": 0.73, "Vzz_axis": "at 36° to its shortest bond (to O)", "isotope": "7Li", "quadrupole_coupling_size_MHz": 0.119, "highest_NQR_line_MHz": 0.065}, "Li2": {"Vzz_1e21_V_per_m2": -0.093, "asymmetry": 0.54, "Vzz_axis": "at 62° to its shortest bond (to O)", "isotope": "7Li", "quadrupole_coupling_size_MHz": 0.09, "highest_NQR_line_MHz": 0.047}, "Sn": {"Vzz_1e21_V_per_m2": -13.1, "asymmetry": 0.43}, "P1": {"Vzz_1e21_V_per_m2": 4.32, "asymmetry": 0.76}, "P2": {"Vzz_1e21_V_per_m2": 5.63, "asymmetry": 0.44}, "O1": {"Vzz_1e21_V_per_m2": 7.69, "asymmetry": 0.04, "isotope": "17O", "quadrupole_coupling_size_MHz": 4.76, "highest_NQR_line_MHz": 1.43}, "O2": {"Vzz_1e21_V_per_m2": 8.28, "asymmetry": 0.11, "isotope": "17O", "quadrupole_coupling_size_MHz": 5.13, "highest_NQR_line_MHz": 1.53}, "O3": {"Vzz_1e21_V_per_m2": 8.17, "asymmetry": 0.13, "isotope": "17O", "quadrupole_coupling_size_MHz": 5.05, "highest_NQR_line_MHz": 1.51}, "O4": {"Vzz_1e21_V_per_m2": 12.3, "asymmetry": 0.55, "isotope": "17O", "quadrupole_coupling_size_MHz": 7.64, "highest_NQR_line_MHz": 2.18}, "O5": {"Vzz_1e21_V_per_m2": 8.52, "asymmetry": 0.59, "isotope": "17O", "quadrupole_coupling_size_MHz": 5.27, "highest_NQR_line_MHz": 1.49}, "O6": {"Vzz_1e21_V_per_m2": 8.19, "asymmetry": 0.38, "isotope": "17O", "quadrupole_coupling_size_MHz": 5.07, "highest_NQR_line_MHz": 1.48}, "O7": {"Vzz_1e21_V_per_m2": 8.05, "asymmetry": 0.51, "isotope": "17O", "quadrupole_coupling_size_MHz": 4.98, "highest_NQR_line_MHz": 1.43}}}, "structure": {"cell": {"a": 5.139, "b": 7.525, "c": 8.542, "alpha": 114.03, "beta": 91.87, "gamma": 88.43}, "sites": [["Li", "2i", 0.1755, 0.1556, 0.0982], ["Li", "2i", 0.1915, 0.1346, 0.5011], ["Sn", "2i", 0.2637, 0.7279, 0.1887], ["P", "2i", 0.2862, 0.5597, 0.7874], ["P", "2i", 0.3177, 0.8832, 0.7011], ["O", "2i", -0.0032, 0.407, 0.1685], ["O", "2i", 0.1644, 0.9744, 0.8626], ["O", "2i", 0.1857, 0.8996, 0.5462], ["O", "2i", 0.3444, 0.651, 0.6524], ["O", "2i", 0.3649, 0.3428, 0.6974], ["O", "2i", 0.3962, 0.0511, 0.2777], ["O", "2i", 0.4708, 0.6593, 0.9431]], "relaxed_in": "r²SCAN", "starting_structure": "a calculated one from the Materials Project"}, "ground_state": {"method": "r²SCAN", "program": "dft", "energy_above_hull_meV_per_atom": 29, "magnetic_order": "none"}, "notes_on_the_results": {"notes": ["The remaining notes are on the crystal's structure and ground state.", "Another structure of this formula, one from the Materials Project in space group C2/c, lies 10 meV per atom below the crystal."]}, "run_times": {"this_property": ["r²SCAN single point with electric field gradients (24 atoms, 144 k-points): 19 s on 16 vCPUs (Intel Xeon)."]}}